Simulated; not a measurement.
{"formula": "La2Pd5Al3", "space_group": "Ibam", "property": "Bader charges", "method": {"name": "r²SCAN, with Bader's analysis of the density", "program": "our DFT code", "known_error": "In our tests on over 100 crystals, our DFT code's and VASP's mean charges of an element differed by 0.01 e in the median, and by about 0.3 e at most, in perchlorates, where our DFT code's match a calculation with all the electrons."}, "notes": ["Sites are numbered by element in the order of the structure's list, and are given only where an element's atoms differ by 0.05 e or more.", "A Bader charge is not an oxidation state: in a salt it's usually smaller, and in an alloy it also counts how the atoms share the space.", "Our own script averages the atoms' charges, and gives any maximum of the density on a bond between two like atoms of a non-metal or metalloid to those atoms.", "Electrons between the atoms, as in an electride, count as an atom's unless the density has a maximum there."], "structure": {"cell": {"a": 10.78, "b": 12, "c": 6.018}, "sites": [["La", "8j", 0.2301, 0.1332, 0], ["Pd", "4a", 0, 0, 0.25], ["Pd", "8g", 0, 0.281, 0.25], ["Pd", "8j", 0.172, 0.4017, 0], ["Al", "4b", 0.5, 0, 0.25], ["Al", "8j", 0.0971, 0.8599, 0]], "relaxed_in": "r²SCAN", "starting_structure": "a calculated one from the Alexandria database"}, "values": {"mean_charges_e": {"La": 1.59, "Pd": -1.51, "Al": 1.46}, "charges_of_unlike_sites_e": {"Pd1": -1.75, "Pd2": -1.31, "Pd3": -1.59, "Al1": 1.34, "Al2": 1.51}, "mean_basin_volumes_Å3": {"La": 21.5, "Pd": 24.7, "Al": 9.4}}, "ground_state": {"method": "r²SCAN", "program": "our DFT code", "energy_above_hull_meV_per_atom": 46, "magnetic_order": "none"}, "run_times": {"this_property": ["Our DFT code, r²SCAN single point with Bader charges (20 atoms, 288 k-points): 47 s on 16 vCPUs (Intel Xeon)."]}}